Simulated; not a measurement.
{"formula": "Y3PtSi3", "space_group": "Imm2", "property": "electric field gradients and quadrupole couplings", "method": {"name": "r²SCAN", "program": "dft", "known_error": "These runs use the DFT code's usual PAW data, as the ground state did."}, "notes": ["The gradients are for atoms at rest. Vzz is the tensor's principal value of largest size. A site's number counts its element's sites in the structure's order.", "Spin–orbit coupling is left out, which can move the gradients at and beside Pt. In our tests it moved some heavy elements' by next to nothing, and Bi's in Bi₂Se₃ by over half.", "We haven't compared a gradient at Pt with measurement, so the known error doesn't cover it.", "The gradients are those of the magnetic state, whose order, uneven filling of the orbitals or slight distortion can give a site a gradient or an asymmetry that the structure's symmetry forbids. Where it makes a site's atoms differ, the largest is given."], "caution": "Some of these results are doubtful; see the notes after them.", "structure": {"cell": {"a": 3.952, "b": 4.205, "c": 17.89}, "sites": [["Y", "2a", 0, 0, 0], ["Y", "2a", 0, 0, 0.3686], ["Y", "2b", 0, 0.5, 0.6844], ["Pt", "2b", 0, 0.5, 0.1188], ["Si", "2a", 0, 0, 0.5381], ["Si", "2a", 0, 0, 0.8305], ["Si", "2b", 0, 0.5, 0.2491]], "relaxed_in": "r²SCAN", "starting_structure": "a guess, made by putting other elements into a known structure and scaling its cell"}, "values": {"sites": {"Y1": {"Vzz_1e21_V_per_m2": 1.96, "asymmetry": 0.12}, "Y2": {"Vzz_1e21_V_per_m2": -2.1, "asymmetry": 0.01}, "Y3": {"Vzz_1e21_V_per_m2": 4.76, "asymmetry": 0.4}, "Pt": {"Vzz_1e21_V_per_m2": 26.0, "asymmetry": 0.49, "Vzz_axis": "along b"}, "Si1": {"Vzz_1e21_V_per_m2": 0.66, "asymmetry": 0.79}, "Si2": {"Vzz_1e21_V_per_m2": -2.08, "asymmetry": 0.83}, "Si3": {"Vzz_1e21_V_per_m2": 3.45, "asymmetry": 0.05}}}, "ground_state": {"method": "r²SCAN", "program": "dft", "energy_above_hull_meV_per_atom": 54, "magnetic_order": "ferromagnetic", "kind_of_order_is_decided_in_this_method": false}, "notes_on_the_results": {"notes": ["By Löwdin's projections in the DFT code, Pt's d orbitals hold 8.99 electrons, and dxy + dx²−y² − (dxz + dyz)/2 − dz² is −0.10, with z along the axis of Vzz. These counts move charge from anions to cations, so they compare only between sites with like neighbours, and to about 0.03 electron. A positive imbalance makes Vzz more positive, but uneven p orbitals, which aren't counted, often outweigh it.", "The gradient at Pt is what is left of large parts that cancel.", "At Y1, Y2, Y3, Si1, Si2 and Si3, a coarser mesh of k-points may change the gradient by up to a quarter, or by 0.04 × 10²¹ V/m² where it is small.", "Where the asymmetry is near 1, Vzz's sign and axis say little.", "The remaining notes are on the crystal's structure and ground state.", "Another structure of this formula, one built by analogy with a form of Sc₃PtSi₃, in space group Pnma, lies 39 meV per atom below the crystal.", "The magnetic order is undecided, since the lowest states are too close to rank with confidence. DFT often gives a metal weak moments that the real one lacks, so this one's may not be real."]}, "run_times": {"this_property": ["r²SCAN single point with electric field gradients (7 atoms, 3,087 k-points, spin-polarised): 4.1 min on 16 vCPUs (Intel Xeon).", "r²SCAN single point with electric field gradients on a coarser k-mesh as a check (7 atoms, 1,280 k-points, spin-polarised): 7.0 min on 4 vCPUs (Intel Xeon).", "r²SCAN single point (7 atoms, 640 k-points, spin-polarised): 58 s on 16 vCPUs (Intel Xeon).", "Together these used 1.8 vCPU-hours."]}}